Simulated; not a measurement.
{"formula": "Ag3BiCd2O6", "space_group": "C2/m", "property": "relaxed structure and formation energy", "method": {"name": "r²SCAN", "program": "dft", "known_error": "On oxides and halides in our tests, it missed measured formation enthalpies by 0.07 eV per atom and volumes by 1% on average. Its competing phases and elements may have used one too. Put on one zero, their energies agreed within 0.13 meV per atom in nine of ten, but about one magnetic run in fifty ended in another state."}, "notes": ["A learned potential took the relaxation's first steps, and DFT finished it. No distortion of lower symmetry was looked for, except any that an order of spins or orbitals brings, so the crystal may be unstable against one.", "The values with spin–orbit coupling rest on a further run, with no atom moved. All the others leave it out. In our tests on four compounds of Pb, formation energies lay 0.12 eV per atom below measured enthalpies on average without the coupling, and 0.03 below with it.", "The hull is built from a list of measured and predicted phases of these elements, in the same method. Most of those were relaxed by a learned potential and then loosely by DFT, which in a few left the potential's cell as it was.", "In our tests the cohesive energies of 22 transition metals missed by 0.4 eV per atom on average, and a compound carries its elements' errors in proportion.", "Without spin–orbit coupling, which lowers free atoms of Tl, Pb, Bi and Po, the cohesive energy is too high.", "A label such as Ag1 counts that element's sites, in the structure's order.", "The formation energy is relative to fcc Ag, rhombohedral Bi, hcp Cd and O₂ molecules.", "Our list of phases has no other structure of this formula, so none was compared.", "r²SCAN puts Cu's and Ag's filled d levels too high, so such a compound's gap is typically 0.8 to 1.5 eV too narrow, and can close."], "caution": "Some of these results are doubtful; see the notes after them.", "values": {"formation_energy_eV_per_atom": -0.807, "energy_above_hull_meV_per_atom": 0, "cohesive_energy_eV_per_atom": 3.31, "band_gap_eV": 0.0, "states_at_fermi_level_per_eV_per_atom": 0.04, "unenhanced_sommerfeld_coefficient_mJ_per_K2_per_mol_of_atoms": 0.1, "density_g_per_cm3": 7.52, "volume_Å3_per_atom": 15.7, "magnetic_order": "none", "formation_energy_with_spin_orbit_eV_per_atom": -0.767, "band_gap_with_spin_orbit_eV": 0.0, "states_at_fermi_level_with_spin_orbit_per_eV_per_atom": 0.05, "dimensions_of_bonding": 3, "is_polar": false, "nearest_neighbours_Å": {"Ag–O": 2.07, "Bi–O": 2.12, "Cd–O": 2.31}, "neighbours": {"Ag1": "2 O at 2.07 Å (180° apart)", "Ag2": "2 O at 2.07 Å (178° apart) and 1 Ag at 3.05 Å", "Bi": "6 O at 2.12 Å [BiO₆ octahedron, angles 85 to 95°]", "Cd": "6 O at 2.31 Å [CdO₆ octahedron, angles 77 to 99°]", "O1": "1 Ag at 2.07 Å, 1 Bi at 2.12 Å and 2 Cd at 2.31 Å", "O2": "1 Ag at 2.07 Å, 1 Bi at 2.12 Å and 2 Cd at 2.31 Å"}, "shortest_distances_of_other_pairs_Å": {"Cd–Cd": 3.37, "Bi–Cd": 3.37, "Ag–Bi": 3.68, "Ag–Cd": 3.71}, "lowest_mixture_of_other_formulas": [{"formula": "Bi2Cd4O9", "space_group": "P-3c1", "share_of_atoms": 0.431, "formation_energy_eV_per_atom": -1.134, "structure_is_from": "Alexandria"}, {"formula": "Ag25Bi3O18", "space_group": "P-3", "share_of_atoms": 0.397, "formation_energy_eV_per_atom": -0.352, "structure_is_from": "the Materials Project"}, {"formula": "CdO", "space_group": "Fm-3m", "share_of_atoms": 0.103, "formation_energy_eV_per_atom": -1.257, "structure_is_from": "the Materials Project"}, {"formula": "AgO", "space_group": "P2_1/c", "share_of_atoms": 0.069, "formation_energy_eV_per_atom": -0.156, "structure_is_from": "the Materials Project"}], "energy_above_that_mixture_meV_per_atom": -38}, "structure": {"cell": {"a": 5.834, "b": 10.142, "c": 6.689, "beta": 107.87}, "sites": [["Ag", "2a", 0, 0, 0], ["Ag", "4g", 0, 0.3494, 0], ["Bi", "2d", 0, 0.5, 0.5], ["Cd", "4h", 0, 0.1669, 0.5], ["O", "4i", 0.1289, 0, 0.3252], ["O", "8j", 0.0926, 0.3454, 0.325]], "relaxed_in": "r²SCAN", "before_relaxation": {"source": "a guess, made by putting other elements into another crystal's structure, and relaxing or resizing it with learned potentials", "space_group": "C2/m", "cell": {"a": 5.881, "b": 10.162, "c": 6.66, "beta": 107.92}, "sites": [["Ag", "2a", 0, 0, 0], ["Ag", "4g", 0, 0.3506, 0], ["Bi", "2d", 0, 0.5, 0.5], ["Cd", "4h", 0, 0.1667, 0.5], ["O", "4i", 0.1295, 0, 0.3255], ["O", "8j", 0.0937, 0.3449, 0.3256]]}}, "notes_on_the_results": {"notes": ["The states at the Fermi level are averaged over about 0.1 eV. Its bands overlap so little that this average may be what gives it most of them, so they and the Sommerfeld coefficient are only rough.", "Through its 6 O, Bi shares edges with 6 Cd. Through its 6 O, Cd shares edges with 3 Bi and 3 Cd. That count leaves out Ag.", "The relaxed crystal is itself among the listed phases, one built by analogy with a form of Na₃BiCd₂O₆.", "No lower state came from starting with parallel or opposed spins.", "It has no gap, as the valence and conduction bands overlap, by at least 0.04 eV.", "With spin–orbit coupling it has no gap, as the valence and conduction bands overlap by at least 0.04 eV. Without it there is none, as they overlap by at least 0.04 eV. The two overlaps come from different k-points, so a change in them needn't all be the coupling's."]}, "run_times": {"relaxation_and_ground_state": ["The learned potential PET-MAD, first guess at the structure, which DFT may not use (12 atoms): 12 s on 4 vCPUs (AMD EPYC).", "r²SCAN single point, 8 runs (12 atoms): from 8 s (100 k-points, light settings) to 31 s (100 k-points, spin-polarised, light settings) on 4 vCPUs (AMD EPYC), summing to 1.9 min.", "r²SCAN single point, 4 runs: from 8 s (24 atoms, 50 k-points, spin-polarised, light settings) to 9 s (12 atoms, 567 k-points) on 16 vCPUs (AMD EPYC), summing to 33 s.", "r²SCAN relaxation (12 atoms, 245 k-points, 5 steps): 12 s on 16 vCPUs (AMD EPYC).", "r²SCAN single point with band energies, 3 runs (12 atoms, 240 k-points): from 7 s (bands at 58 k-points) to 22 s (bands at 1,097 k-points) on 16 vCPUs (AMD EPYC), summing to 45 s.", "r²SCAN single point with density of states (12 atoms, 100 k-points, 800-point k-mesh for the density of states): 6 s on 16 vCPUs (AMD EPYC).", "r²SCAN+SOC single point with density of states (12 atoms, 100 k-points, 800-point k-mesh for the density of states): 31 s on 16 vCPUs (AMD EPYC).", "r²SCAN+SOC single point with band energies (12 atoms, 100 k-points, bands at 14 k-points): 12 s on 16 vCPUs (AMD EPYC).", "Together these used 46 vCPU-minutes."]}}